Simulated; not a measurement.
{"what": "the N 1s, Si 2p and O 1s XPS lines at a defect", "defect": "a dangling bond on Si, backed by three O", "passivant": "NH₂", "place": "3.1 Å into the amorphous SiO₂ from interface 1, Si(001) under SiO₂", "stack": "SiO₂ on Si(001)", "series": ["XPS lines: one dangling bond's passivants (at H139, a dangling bond on Si, backed by three O) in a stack of SiO₂ on Si(001), by the passivant", "XPS lines: NH₂ on the dangling bonds in a stack of SiO₂ on Si(001)"], "model": "The clean cell has 258 atoms and is 12.2 × 12.2 Å in the plane. It repeats 18 Å of Si and 12 Å of amorphous SiO₂, with no vacuum. In the plane the Si has r²SCAN's lattice constant (a = 5.444 Å). The film is one small, fully bonded network of about 2.3 g/cm³, which stands in for the glass. The channel's atoms with one, two and three bonds to O number 2, 6 and 2 at interface 1, and 4, 5 and 2 at interface 2. The cell is one of 48 networks that were annealed by switching bonds under a model of springs, with six H atoms on chosen sorts of site. The learned potential PET-MAD relaxed the lowest, and r²SCAN chose among eight for a low energy, a clean gap, a small field in the channel and a usual density. The cell was aged until 47 anneals and pushes with PET-MAD proposed nothing that r²SCAN put 0.01 eV lower. r²SCAN then relaxed its atoms and its period. A real interface has many local structures, and this is only one.", "method": "XPS binding energies by ΔSCF in VASP 6.6.1, with plane waves to 420 eV and PAW potentials, in the screened hybrid HSE06, the meta-GGA r²SCAN and the GGA PBEsol, each self-consistent. A binding energy is the total energy with one core electron taken from one atom, less the ground state's, with the atoms held. The valence electrons relax about the hole. The hole is spherical and has no spin, and the other core electrons are frozen, so there are no multiplets, spin–orbit splittings, satellites or widths. The structures were relaxed beforehand in our DFT code's HSE06. The runs have the one k-point (¼, ¼, ¼). The electron leaves the cell, and the hole's periodic images are removed by this study's own solution of Komsa and Pasquarello's model, with the layers' calculated optical permittivities. That leaves a lone hole at its nearest interface, with the thick layer on each side going on for ever, and with any layer of under 8.5 Å between them as it is. No layer has free carriers. The defect has the lowest form that a search found near its site, from starts that were built by rule or proposed by learned potentials. It's named as it was built, and its bonds show what it became. Only a few of the added and near atoms have a hole. Most near ones were picked for a bond to an added atom or for the largest change of their potential in our DFT code, so they aren't typical. Each charge has the spin that a search for lower electronic states found in our DFT code, and keeps it with the hole. Of the charges that stayed at the defect, those given are up to three that HSE06 has lowest as the Fermi level crosses the gap of Si, with the one at its top, and the neutral one of a bare O vacancy. None under −4 was tried, and those over +4 only for some impurities and added protons. The defect's own images are removed by that model too, with static permittivities, and its cell is lined up with the clean stack at the far atoms. The PAW files are H, N, O and Si_GW. VASP's warning from BRMIX comes once, as a charged cell's run starts from neutral atoms' densities, and is harmless there. Where mixing didn't settle, a run went on by direct minimisation, and any error from FEXCP is that first try's.", "known_errors": "Against measurements, this study's HSE06 values (r²SCAN's at metals) were off on average by 0.32 eV (28.4%) in 55 shifts of atoms at interfaces or defects (with the right sign in 50 of the 51 of 0.3 eV or more), 0.33 eV (12.1%) in 16 shifts between layers (with the right sign in 16 of the 16 of 0.3 eV or more) and 0.42 eV (42% of a typical shift of 1 eV) in 38 lines counted from another element's or from a metal's Fermi level. Our marks are 25% with nine right signs in ten for each of the first two groups, and 0.5 eV for the third. By those, the first misses. Without GeO₂'s values, whose miss led us to change Ge's PAW file, the first group was 0.29 eV (26.6%) off, and the first misses. 49 more measured values have no calculated one. A measured peak's assignment to a bonding is itself often inferred, and some were measured on another shell, as Ga's and Ge's 3d. Of the shifts in the first two groups, Si's 36 were 0.20 eV (10.8%) off; O's 12 were 0.50 eV (32.1%) off. As a test of the frozen core, HSE06's shifts between gas molecules were set against all-electron ΔSCF in PySCF: N 1s was, on average over 5 shifts, 0.07 eV (2%) off; Si 2p was, on average over 5 shifts, 0.26 eV (12%) too large; O 1s was, on average over 15 shifts, 0.02 eV (1%) off. In r²SCAN, a cell of twice the area moved six shifts in three clean stacks by up to 0.04 eV (4% of a shift of 1 eV), and a 4 × 4 mesh of k-points by up to 0.01. A shift between two layers includes this model's interface dipole. Its error can only be judged from the band offsets, which have the functional's own error too. In our DFT code's HSE06 its barrier for holes from Si into amorphous SiO₂, as a mean over its interfaces, is 0.74 eV (17%) under the median of 4 laboratories' measurements. Over this study's defects the size checks average 0.02, 0.03 and 0.07 eV at charges 0, ±1 and ±2 (about 9, 3 and 6% of the initial-state changes), though far-reaching forms have none. At ±3 and ±4, where few have one, the correction for the defect's images averages 0.4 eV (25%). No higher charge has one, so those are the least sure. ", "conventions": "A shift is positive where the binding energy is higher, and counts from a layer's mean line in the clean stack: Si 2p from that of the Si and O 1s from that of the amorphous SiO₂. A mean line is that of the layer's regular inner atoms, with their mean initial state and the mean screening of up to three of them. A shift's initial-state part is that of the core's Kohn–Sham level in the ground state, and its final-state part is the rest, which comes from how the hole is screened. Each binding energy is calculated as a difference from the same line in a gas, and put on an absolute scale by the measured N 1s at 405.56 eV in NH₃ (as given in Huang, J. Chem. Theory Comput., 20, 7990, 2024), Si 2p at 107.3 eV in SiH₄ (as given in Ozaki, arXiv:1607.05544, 2016) and O 1s at 539.9 eV in H₂O (as given in Huang, J. Chem. Theory Comput., 20, 7990, 2024). A shift uses no measured value. The valence edge of Si is its bulk's, at the layer's middle in the clean stack, in each functional's own bands, and a crystal's includes spin–orbit coupling. Its distance from this cell's last filled level is our DFT code's, with r²SCAN's for PBEsol. A measurement from the Fermi level is higher by that level's height over the edge. An IAO charge is an atom's charge in our DFT code's intrinsic atomic orbitals, in HSE06, without the hole. Atoms keep their numbers in the clean stack. A depth counts from the plane that divides two layers, which an interface's own atoms can lie on either side of. Both interfaces are Si(001) under SiO₂. Added atoms follow the last. A change is an atom's binding energy with the defect, less its own in the clean stack. Places in Å count from the defect's centre, with z across the layers.", "mean_lines_of_the_clean_stack": [{"line": "Si 2p", "layer": "Si", "inner_atoms": 90, "of_which_a_hole_counts_in_the_mean": 1, "shift_eV": "the zero", "Si 2p binding energy from the valence edge of Si, eV": {"HSE06": 99.15, "r²SCAN": 99.29, "PBEsol": 99.62}, "standard_deviation_of_their_initial_state_shifts_in_PBEsol_eV": 0.07, "slope_of_the_layer's_initial_state_shifts_along_z_in_PBEsol_eV_per_nm": 0.03, "part of the line that is screening by the other layers, in the continuum model, eV": 0.02}, {"line": "Si 2p", "layer": "amorphous SiO₂", "inner_atoms": 23, "of_which_a_hole_counts_in_the_mean": 3, "shift_eV": {"HSE06": 4.09, "r²SCAN": 4.21, "PBEsol": 3.82}, "Si 2p binding energy from the valence edge of Si, eV": {"HSE06": 103.24, "r²SCAN": 103.5, "PBEsol": 103.43}, "standard_deviation_of_their_initial_state_shifts_in_PBEsol_eV": 0.13, "slope_of_the_layer's_initial_state_shifts_along_z_in_PBEsol_eV_per_nm": 0.11, "part of the line that is screening by the other layers, in the continuum model, eV": -0.22}, {"line": "O 1s", "layer": "amorphous SiO₂", "inner_atoms": 42, "of_which_a_hole_counts_in_the_mean": 3, "shift_eV": "the zero", "O 1s binding energy from the valence edge of Si, eV": {"HSE06": 532.3, "r²SCAN": 532.63, "PBEsol": 532.79}, "standard_deviation_of_their_initial_state_shifts_in_PBEsol_eV": 0.1, "slope_of_the_layer's_initial_state_shifts_along_z_in_PBEsol_eV_per_nm": 0.11, "part of the line that is screening by the other layers, in the continuum model, eV": -0.22}], "the_same_atoms_in_the_clean_stack": [{"atom": "Si138", "place": "3.1 Å into the amorphous SiO₂ from interface 1", "bonds_angstrom": {"H139": 1.46, "O241": 1.616, "O177": 1.62, "O176": 1.642}, "iao_charge": 1.56, "Si 2p shift, eV": {"HSE06": 3.31, "r²SCAN": 3.43, "PBEsol": 3.08}, "parts_of_PBEsol's_shift_eV": {"initial_state": 0.91, "final_state": 2.17}}, {"atom": "O140", "place": "3.8 Å into the amorphous SiO₂ from interface 1", "bonds_angstrom": {"H141": 0.96, "Si165": 1.611}, "bond_angles_degrees": [115], "iao_charge": -0.85, "O 1s shift, eV": {"HSE06": -0.11, "r²SCAN": -0.13, "PBEsol": -0.18}, "parts_of_PBEsol's_shift_eV": {"initial_state": -0.42, "final_state": 0.24}}], "with_the_defect": [{"charge": "0", "net_spin_moment_mu_B": 0, "Fermi levels at which our DFT code's HSE06 has it lowest of the charges that stayed at the defect, in eV over the valence edge of Si where that layer comes nearest, in a gap of 1.13 eV": [0.0, 1.13], "place": "2.7 Å into the amorphous SiO₂ from interface 1", "new_bonds_angstrom": {"Si138–N259": 1.71, "N259–H260": 1.01, "N259–H261": 1.01}, "atoms_with_a_hole": [{"atom": "N259", "which": "added", "place": "2.7 Å into the amorphous SiO₂ from interface 1", "bonds_angstrom": {"H261": 1.01, "H260": 1.012, "Si138": 1.712}, "bond_angles_degrees": [109, 115, 115], "iao_charge": -0.97, "N 1s binding energy from the valence edge of Si, eV": {"HSE06": 398.61, "r²SCAN": 398.9, "PBEsol": 399.08}}, {"atom": "Si138", "which": "bonded to the added N", "place": "3.2 Å into the amorphous SiO₂ from interface 1", "bonds_angstrom": {"O241": 1.606, "O177": 1.619, "O176": 1.639, "N259": 1.712}, "iao_charge": 1.76, "Si 2p shift, eV": {"HSE06": 3.57, "r²SCAN": 3.68, "PBEsol": 3.32}, "parts_of_PBEsol's_shift_eV": {"initial_state": 1.16, "final_state": 2.16}, "change_eV": {"HSE06": 0.25, "r²SCAN": 0.26, "PBEsol": 0.24}, "parts_of_PBEsol's_change_eV": {"initial_state": 0.25, "final_state": -0.01}}, {"atom": "O140", "which": "3.2 Å from the defect's centre", "place": "3.9 Å into the amorphous SiO₂ from interface 1", "bonds_angstrom": {"H141": 0.977, "Si165": 1.601}, "bond_angles_degrees": [122], "iao_charge": -0.86, "O 1s shift, eV": {"HSE06": -0.57, "r²SCAN": -0.58, "PBEsol": -0.62}, "parts_of_PBEsol's_shift_eV": {"initial_state": -0.72, "final_state": 0.1}, "change_eV": {"HSE06": -0.46, "r²SCAN": -0.45, "PBEsol": -0.44}, "parts_of_PBEsol's_change_eV": {"initial_state": -0.29, "final_state": -0.15}}], "near_atoms_angstrom": {"N259": [-0.15, -0.25, 0.04], "H261": [-0.92, 0.25, 0.45], "H260": [-0.33, -0.36, -0.95], "Si138": [1.4, 0.35, 0.45], "H141": [-0.27, -2.07, 0.78], "O177": [1.26, 1.5, 1.58], "O176": [2.19, 0.97, -0.84], "O241": [2.25, -0.86, 1.08], "O140": [-0.26, -2.95, 1.21], "O256": [-0.8, 1.91, -2.47], "O182": [0.24, -0.21, -3.33], "O247": [-1.29, 3.11, -0.22], "Si166": [-0.48, 3.24, -1.62], "O183": [1.01, -2.6, -2.51], "O207": [1.13, 3.33, -1.42], "Si148": [2.52, 2.46, -1.45], "Si123": [-0.29, 1.25, -3.86], "Si157": [2.27, 2.28, 2.57], "Si167": [3.21, -1.78, 1.97], "O213": [-3.64, 2.02, 0.5], "Si122": [0.77, -1.67, -3.85], "Si151": [-2.7, 3.35, 0.53], "O208": [3.79, 2.21, 1.99]}, "PBEsol's initial-state changes of the near atoms' lines, with no hole, eV": {"Si138 2p": 0.25, "O177 1s": 0.08, "O176 1s": 0.06, "O241 1s": -0.12, "O140 1s": -0.29, "O256 1s": 0.08, "O182 1s": 0.12, "O247 1s": 0.08, "Si166 2p": 0.05, "O183 1s": -0.05, "O207 1s": 0.02, "Si148 2p": 0.04, "Si123 2p": 0.06, "Si157 2p": 0.02, "Si167 2p": -0.12, "O213 1s": 0.1, "Si122 2p": 0.02, "Si151 2p": 0.04, "O208 1s": 0.01}}], "agreement_of_the_functionals_on_the_changes": {"margin": 0.1, "all methods": {"on_each_atom's_sign": {"agree": 2, "disagree": 0}, "on_each_pair's_order": {"agree": 1, "disagree": 0}}, "r²SCAN against HSE06": {"on_each_atom's_sign": {"agree": 2, "disagree": 0}, "on_each_pair's_order": {"agree": 1, "disagree": 0}, "mean_difference": 0.01, "mean_absolute_difference_as_percent_of_the_mean_size": 2.8, "mean_absolute_difference_in_changes_between_atoms_as_percent_of_their_mean_size": 0.0}, "PBEsol against HSE06": {"on_each_atom's_sign": {"agree": 2, "disagree": 0}, "on_each_pair's_order": {"agree": 1, "disagree": 0}, "mean_difference": 0.005, "mean_absolute_difference_as_percent_of_the_mean_size": 4.2, "mean_absolute_difference_in_changes_between_atoms_as_percent_of_their_mean_size": 4.2}}, "median minutes for one hole on 32 CPUs, with each functional starting from the last one's orbitals": {"PBEsol": 4.9, "r²SCAN": 5.8, "HSE06": 21.8}, "run_times": ["single points of the ground state in VASP, in PBEsol, then r²SCAN, then HSE06, 2 runs (258 to 260 atoms): 2,131 to 2,171 s each on 32 vCPUs (AMD EPYC, Intel Xeon).", "single points with a core hole in VASP, in PBEsol, then r²SCAN, then HSE06, 12 runs (258 to 260 atoms): 1,548 to 2,900 s each on 32 vCPUs (AMD EPYC, Intel Xeon)."]}